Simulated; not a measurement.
{"formula": "Cs3Y2BiSe6", "space_group": "C2/m", "property": "relaxed structure and formation energy", "method": {"name": "r²SCAN+rVV10", "program": "dft"}, "notes": ["A learned potential took the relaxation's first steps, and DFT finished it. No distortion of lower symmetry was looked for, except any that an order of spins or orbitals brings, so the crystal may be unstable against one.", "The values with spin–orbit coupling rest on a further run, with no atom moved. All the others leave it out. In our tests on four compounds of Pb, formation energies lay 0.12 eV per atom below measured enthalpies on average without the coupling, and 0.03 below with it.", "The hull is built from a list of measured and predicted phases of these elements, in the same method. Most of those were relaxed by a learned potential and then loosely by DFT, which in a few left the potential's cell as it was.", "In our tests the cohesive energies of 22 transition metals missed by 0.4 eV per atom on average, and a compound carries its elements' errors in proportion.", "Without spin–orbit coupling, which lowers free atoms of Tl, Pb, Bi and Po, the cohesive energy is too high.", "A label such as Cs1 counts that element's sites, in the structure's order.", "The formation energy is relative to bcc Cs, hcp Y (ferromagnetic in r²SCAN+rVV10, unlike the real metal; the moments lower that metal by about 40 meV per Y atom), rhombohedral Bi and trigonal Se.", "Our list of phases has no other structure of this formula, so none was compared.", "Without spin–orbit coupling, the gap in r²SCAN+rVV10 of a compound of Pb, Bi or Po can be far wider than the real one, as it is in PbTe and Bi₂Te₃.", "With spin–orbit coupling a gap in r²SCAN+rVV10 is usually too narrow, so it needn't be nearer the real one than the gap without."], "structure": {"cell": {"a": 7.367, "b": 12.755, "c": 8.659, "beta": 106.45}, "sites": [["Cs", "2a", 0, 0, 0], ["Cs", "4g", 0, 0.3359, 0], ["Y", "4h", 0, 0.1669, 0.5], ["Bi", "2d", 0, 0.5, 0.5], ["Se", "4i", 0.222, 0, 0.6882], ["Se", "8j", 0.2334, 0.3297, 0.6892]], "relaxed_in": "r²SCAN+rVV10", "before_relaxation": {"source": "a calculated one from the Alexandria database", "space_group": "C2/m", "cell": {"a": 7.476, "b": 12.948, "c": 8.721, "beta": 106.58}, "sites": [["Cs", "2a", 0, 0, 0], ["Cs", "4g", 0, 0.3356, 0], ["Y", "4h", 0, 0.1669, 0.5], ["Bi", "2d", 0, 0.5, 0.5], ["Se", "4i", 0.2214, 0, 0.687], ["Se", "8j", 0.233, 0.3296, 0.6877]]}}, "values": {"formation_energy_eV_per_atom": -1.672, "energy_above_hull_meV_per_atom": 0, "cohesive_energy_eV_per_atom": 4.15, "band_gap_eV": 2.54, "gap_is_direct": false, "least_direct_gap_eV": 2.89, "density_g_per_cm3": 5.36, "volume_Å3_per_atom": 32.51, "magnetic_order": "none", "formation_energy_with_spin_orbit_eV_per_atom": -1.646, "band_gap_with_spin_orbit_eV": 2.27, "least_direct_gap_with_spin_orbit_eV": 2.28, "dimensions_of_bonding": 3, "is_polar": false, "nearest_neighbours_Å": {"Y–Se": 2.89, "Bi–Se": 2.96, "Cs–Se": 3.53}, "neighbours": {"Cs1": "6 Se (2 at 3.53 and 4 at 3.58 Å)", "Cs2": "6 Se (2 at 3.54, 2 at 3.57 and 2 at 3.58 Å)", "Y": "6 Se at 2.89 Å [YSe₆ octahedron, angles 85 to 93°]", "Bi": "6 Se at 2.96 Å [BiSe₆ octahedron, angles 85 to 95°]", "Se1": "2 Y at 2.89 Å, 1 Bi at 2.96 Å and 3 Cs (1 at 3.53 and 2 at 3.57 Å)", "Se2": "2 Y at 2.89 Å, 1 Bi at 2.96 Å and 3 Cs (1 at 3.54 and 2 at 3.58 Å)"}, "lowest_mixture_of_other_formulas": [{"formula": "CsYSe2", "space_group": "R-3m", "share_of_atoms": 0.5, "formation_energy_eV_per_atom": -2.045, "structure_is_by_analogy": true}, {"formula": "Cs3YBi2Se6", "space_group": "C2/m", "share_of_atoms": 0.5, "formation_energy_eV_per_atom": -1.298, "structure_is_from": "Alexandria"}], "energy_above_that_mixture_meV_per_atom": -1}, "notes_on_the_results": {"notes": ["Through its 6 Se, Y shares edges with 3 Y and 3 Bi. Through its 6 Se, Bi shares edges with 6 Y. That count leaves out Cs.", "No moments survive from a start with parallel spins.", "The band gap is indirect, from a point near k = (0.17, 0.28, −0.27) to the zone-boundary point k = (0, 1, 0). The least direct gap lies at a point near k = (0.4, 0.38, −0.46). Here k is in the reciprocal axes of the conventional cell."], "on_the_method": {"known_error": "On compounds with a large volume per atom in our tests, it missed measured formation enthalpies by 0.06 eV per atom and volumes by 1.7% on average. Its competing phases and elements may have used any of our builds. Put on one zero, their energies agreed within 0.13 meV per atom in nine of ten, but about one magnetic run in fifty ended in another state."}}, "run_times": {"relaxation_and_ground_state": ["The learned potential PET-MAD, first guess at the structure, which DFT may not use (12 atoms): 16 s on 4 vCPUs (AMD EPYC).", "r²SCAN+rVV10 single point, 2 runs (12 atoms): 8 s (18 k-points) and 39 s (3×3×3 k-mesh, spin-polarised) on 4 vCPUs.", "r²SCAN+rVV10 single point (12 atoms, 100 k-points): 9 s on 16 vCPUs (AMD EPYC).", "r²SCAN+rVV10 relaxation (12 atoms, 3×3×3 k-mesh, 5 steps): 9 s on 16 vCPUs (Intel Xeon).", "r²SCAN+rVV10 single point with band energies, 3 runs (12 atoms, 3×3×3 k-mesh): from 5 s (bands at 34 k-points) to 11 s (bands at 78 k-points) on 16 vCPUs (AMD EPYC), summing to 23 s.", "r²SCAN+rVV10+SOC single point with band energies, 2 runs (12 atoms, 18 k-points): 12 s (bands at 13 k-points) and 13 s (with a search for the band edges over many further k-points) on 16 vCPUs (AMD EPYC).", "Together these used 22 vCPU-minutes."]}}